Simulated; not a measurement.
{"formula": "Sc3RhPt3", "space_group": "R-3", "property": "plasma frequency and Fermi velocity", "method": {"name": "r²SCAN", "program": "The DFT code and BoltzTraP2 26.3.1", "known_error": "In our tests on 28 metals, its plasma frequencies missed the measured ones by 13% in the median and were mostly too high, most of all in the magnets Fe and FeSn, at 1.7 and 2.6 times the measured."}, "notes": ["BoltzTraP2 interpolated the bands from 1128 irreducible k-points. The sums over the Fermi surface are at 300 K, without spin–orbit coupling. The plasma frequency is Drude's, unscreened. All electrons are taken to have one mean free path λ, which isn't calculated. Correlations that make electrons heavier are left out."], "structure": {"cell": {"a": 12.232, "c": 5.555}, "sites": [["Sc", "18f", 0.0389, 0.2116, 0.2308], ["Rh", "3a", 0, 0, 0], ["Rh", "3b", 0, 0, 0.5], ["Pt", "18f", 0.0444, 0.2566, 0.7164]], "relaxed_in": "r²SCAN", "starting_structure": "a calculated one, made by putting other elements into a structure from the Materials Project or the Crystallography Open Database and relaxing it with the learned potential PET-OMat"}, "values": {"plasma_frequency_eV": 3.32, "rms_fermi_velocity_1e5_m_per_s": 3.92, "resistivity_times_mean_free_path_1e-16_ohm_m2": 19.1, "lowest_plasma_frequency_eV": 2.85, "highest_plasma_frequency_eV": 3.53, "resistivity_times_mean_free_path_along_best_axis_1e-16_ohm_m2": 17.1, "resistivity_times_mean_free_path_along_worst_axis_1e-16_ohm_m2": 25.0}, "ground_state": {"method": "r²SCAN", "program": "dft", "energy_above_hull_meV_per_atom": 16, "magnetic_order": "none"}, "notes_on_the_results": {"notes": ["The plasma frequency is 3.53 eV in the ab plane and 2.85 along c, with a root mean square of 3.32. On their own k-mesh, these sums have 0.47 states per eV and atom at the Fermi level.", "The resistivity times λ is 17.1 × 10⁻¹⁶ Ω m² in the ab plane and 25.0 along c, with a harmonic mean of 19.1."]}, "run_times": {"this_property": ["r²SCAN single point with band energies, 8 runs (14 atoms, 200 k-points): from 12 s (bands at 62 k-points) to 36 s (bands at 564 k-points) on 16 vCPUs (AMD EPYC), summing to 3.7 min.", "BoltzTraP2, band interpolation and Boltzmann transport, 4 runs (14 atoms, 7 bands): from 3 s (62 irreducible k-points) to 11 s (1,128 irreducible k-points) on 4 vCPUs (AMD EPYC), summing to 23 s.", "Together these used 60 vCPU-minutes."]}}